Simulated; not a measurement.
{"formula": "LiPdAl2", "space_group": "Fm-3m", "property": "relaxed structure and formation energy", "method": {"name": "r²SCAN", "program": "dft", "known_error": "On alloys and other crystals with few anions or none in our tests, it missed measured formation enthalpies by 0.05 eV per atom and volumes by 1.5% on average. Its competing phases and elements may have used one too. Put on one zero, their energies agreed within 0.13 meV per atom in nine of ten, but about one magnetic run in fifty ended in another state."}, "notes": ["A learned potential took the relaxation's first steps, and DFT finished it. No distortion of lower symmetry was looked for, except any that an order of spins or orbitals brings, so the crystal may be unstable against one.", "The hull is built from a list of measured and predicted phases of these elements, in the same method. Most of those were relaxed by a learned potential and then loosely by DFT, which in a few left the potential's cell as it was.", "In our tests the cohesive energies of 22 transition metals missed by 0.4 eV per atom on average, and a compound carries its elements' errors in proportion.", "The states at the Fermi level are averaged over about 0.1 eV.", "The formation energy is relative to bcc Li, fcc Pd (ferromagnetic in r²SCAN, unlike the real metal; the moments lower it by about 10 meV per atom) and fcc Al.", "Our list of phases has no other structure of this formula, so none was compared."], "values": {"formation_energy_eV_per_atom": -0.653, "energy_above_hull_meV_per_atom": 0, "cohesive_energy_eV_per_atom": 3.87, "band_gap_eV": 0.0, "states_at_fermi_level_per_eV_per_atom": 0.22, "unenhanced_sommerfeld_coefficient_mJ_per_K2_per_mol_of_atoms": 0.51, "density_g_per_cm3": 4.99, "volume_Å3_per_atom": 13.93, "magnetic_order": "none", "dimensions_of_bonding": 3, "is_polar": false, "nearest_neighbours_Å": {"Li–Al": 2.63, "Pd–Al": 2.63}, "neighbours": {"Li": "8 Al at 2.63 Å and 6 Pd at 3.03 Å", "Pd": "8 Al at 2.63 Å and 6 Li at 3.03 Å", "Al": "4 Li at 2.63 Å, 4 Pd at 2.63 Å and 6 Al at 3.03 Å"}, "lowest_mixture_of_other_formulas": [{"formula": "Li3Pd2Al4", "space_group": "P-3m1", "share_of_atoms": 0.562, "formation_energy_eV_per_atom": -0.599, "structure_is_from": "Alexandria"}, {"formula": "LiPd2Al4", "space_group": "R-3m", "share_of_atoms": 0.438, "formation_energy_eV_per_atom": -0.666, "structure_is_by_analogy": true}], "energy_above_that_mixture_meV_per_atom": -24}, "measured": ["Measured at an unlisted temperature: a = 6.046 Å (Czybulka et al., Journal of the Less-Common Metals 161, 303, 1990; COD 1523427). The relaxed volume is 0.8% larger.", "Measured: volume 13.81 Å³/atom (diffraction)."], "structure": {"cell": {"a": 6.062}, "sites": [["Li", "4a", 0, 0, 0], ["Pd", "4b", 0.5, 0.5, 0.5], ["Al", "8c", 0.25, 0.25, 0.25]], "relaxed_in": "r²SCAN", "before_relaxation": {"source": "a measured one from the Crystallography Open Database", "space_group": "Fm-3m", "cell": {"a": 6.046}, "sites": [["Li", "4a", 0, 0, 0], ["Pd", "4b", 0.5, 0.5, 0.5], ["Al", "8c", 0.25, 0.25, 0.25]]}}, "notes_on_the_results": {"notes": ["The relaxed crystal is itself among the listed phases, one from the Materials Project, and the Materials Project or the COD lists a sample in its space group.", "No moments survive from a start with parallel spins."]}, "run_times": {"relaxation_and_ground_state": ["r²SCAN single point, 3 runs (4 atoms): from 5 s (6×6×6 k-mesh, spin-polarised) to 5 s (8×8×8 k-mesh, light settings) on 4 vCPUs (AMD EPYC), summing to 15 s.", "r²SCAN relaxation, 2 runs (4 atoms, 4 steps): 6 s (9×9×9 k-mesh) and 11 s (16×16×16 k-mesh) on 4 vCPUs (AMD EPYC).", "r²SCAN single point with band energies (4 atoms, 9×9×9 k-mesh, bands at 132 k-points): 4 s on 4 vCPUs (AMD EPYC).", "Together these used 2.4 vCPU-minutes."]}}